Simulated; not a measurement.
{"formula": "Sr3Ga2TaO9", "space_group": "P-3m1", "property": "orbital make-up of the electronic states", "method": {"name": "r²SCAN, with Löwdin's projections of the states", "program": "our DFT code", "known_error": "In our tests on 61 crystals, our DFT code and VASP agreed within 0.05 eV on a centre and 1 point on a share nine times in ten, but another choice of orbitals often changes a share by 10 to 60% of itself, and typically moves a centre by 0.1 eV, or by 0.3 for an early metal's d and 0.7 for a metal's p."}, "notes": ["Our DFT code projects the states on free atoms' orbitals, made orthogonal by Löwdin's method, and our own script averages over energy, so counts and shares are approximate.", "A shell's centre is the mean energy of the middle 80% of its filled states, over all its element's atoms, and its marks are the means around their 10% and 90% points. Its count includes its share of the bonds, so a formally empty shell has one too.", "What a shell has below the lowest energy that is counted, as in the 2s bands of N, O and F, is left out, so its count can be short.", "Energies are from the Fermi level, and states are counted down to −12 eV, or −17 for Ga 4s. A shell may have gaps between its marks, so its centre is a mean and needn't be a level. Weight in a distant band can pull a mark far out, and the centre too.", "Densities of states are of both spins, and are converged to about 5%, except beside narrow peaks and in dips. Those at the Fermi level are averaged over about 0.1 eV, so beside a steep edge they take in its tail.", "The rest of the states lies in shells that aren't named, such as most elements' outer s, or in no orbital, as between the atoms. Most metals' empty p shells aren't projected on, so their neighbours' counts and shares take in part of that weight.", "The empty d shell of Sr is projected on for the shares, and not for the counts.", "The d shell of Sr is wide enough to take in part of the neighbours' states, so its weight at the Fermi level can be too high.", "These states are calculated without spin–orbit coupling, which would split Ta 5d.", "The remaining notes are on the crystal's structure and ground state.", "r²SCAN can give a metal moments that are too large, or that the real one lacks, and can choose the wrong order."], "caution": "The crystal's structure or ground state is in some doubt; see the notes after the results.", "structure": {"cell": {"a": 5.543, "c": 6.869}, "sites": [["Sr", "1a", 0, 0, 0], ["Sr", "2d", "1/3", "2/3", 0.3215], ["Ga", "2d", "1/3", "2/3", 0.8322], ["Ta", "1b", 0, 0, 0.5], ["O", "3e", 0.5, 0, 0], ["O", "6i", 0.1669, 0.8331, 0.6666]], "relaxed_in": "r²SCAN", "starting_structure": "a calculated one from the Alexandria database"}, "values": {"filled_shells": {"Ga 4s": {"electrons_per_atom": 0.5, "centre_eV": -6.18, "lower_mark_eV": -7.2, "upper_mark_eV": -4.0}, "Ga 4p": {"electrons_per_atom": 0.7, "centre_eV": -3.82, "lower_mark_eV": -5.1, "upper_mark_eV": -1.7}, "Ta 5d": {"electrons_per_atom": 2.4, "centre_eV": -3.77, "lower_mark_eV": -5.2, "upper_mark_eV": -2.3}, "O 2p": {"electrons_per_atom": 5.0, "centre_eV": -2.09, "lower_mark_eV": -4.7, "upper_mark_eV": -0.5}}, "states_at_the_fermi_level_per_eV_per_atom": 0.2, "mean_states_per_eV_per_atom_in_ranges_from_the_fermi_level": {"−1.5 to 0 eV": 0.83, "−0.3 to 0 eV": 0.31, "0 to 0.3 eV": 0.22, "0 to 1.5 eV": 0.044}, "shares_at_the_fermi_level_percent": {"O 2p": 96, "Sr 4d": 2, "the rest": 1}, "states_at_the_fermi_level_per_eV_per_atom_of_its_element": {"Sr 4d": 0.023, "Ga 4s": 0.001, "Ga 4p": 0.004, "Ta 5d": 0.003, "O 2p": 0.32}}, "ground_state": {"method": "r²SCAN", "program": "our DFT code", "energy_above_hull_meV_per_atom": 57, "magnetic_order": "antiferromagnetic", "kind_of_order_is_decided_in_this_method": false}, "notes_on_the_results": {"notes": ["Within 1.5 eV of the Fermi level the density of states, per eV and atom and averaged over about 0.1 eV, is highest (1.13) at −0.60 eV. It stays above half of that from −2.68 to −0.28 eV, which reaches beyond those 1.5 eV. Within 1.5 eV of the Fermi level it is lowest (0.000) at the upper end of that range.", "The remaining notes are on the crystal's structure and ground state.", "The magnetic order is undecided, since the lowest states are too close to rank with confidence.", "The ground state's Fermi level lies about 0.2 eV below a gap of about 4.4 eV, with 2 holes between them for every 30 atoms. The crystal's carriers and moments are those of holes in its anions' p bands. A functional without exact exchange spreads such holes too far, and so can a hybrid on the same symmetric structure. A real crystal would probably trap them, on single anions or in bonds between two, and not be a magnetic metal."]}, "run_times": {"this_property": ["Our DFT code, r²SCAN single point with density of states, 2 runs (30 atoms, 192 k-points, 980-point k-mesh for the density of states, spin-polarised): 49 to 91 s each on 16 vCPUs.", "Of these, the runs added for the analysis of the shells (methods run: r²SCAN) used 13 vCPU-minutes.", "Of these, the runs added for the analysis of the Fermi level (methods run: r²SCAN) used 24 vCPU-minutes.", "A calculation may also rest on runs that weren't added for it."]}}